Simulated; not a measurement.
{"material": "amorphous Si₅₆H₂₇C₁₇ at 2.148 g/cm³", "family": "covalent amorphous films", "design": {"base": "Si", "second": "C", "second_percent": 17, "third": "H", "third_percent": 27, "fourth": null, "fourth_percent": 0, "packing": 95}, "nominal_atomic_percent": {"C": 17.0, "H": 27.0, "Si": 56.0}, "method": "One cell of this glass, which learned potentials quenched from the melt and DFT then relaxed. One cell's values scatter about the glass's. Springs hindered gas molecules from forming while it was hot, and where there is Si they also hinder any O from bonding to C or H. The density is an input. So fast a quench leaves far more dangling bonds than a real film has, and the composition may really crystallise or unmix. VASP then calculated the cells in r²SCAN+rVV10 at one k-point, without spin. A cell counts as relaxed if no force is over 0.15 eV/Å. A learned potential proposes how the ions follow a strain or a field, and directions in which it slides are pinned. That can leave one cell's modulus a fifth too high. The moduli are Voigt's averages, an upper bound. Neighbours are counted within 0.4 Å of the sum of their covalent radii but not across four-membered rings, and their means are over the atoms other than hydrogen. The mean bond length averages each kind of bond's median, and leaves out bonds to hydrogen. The formation energy is from the elements' crystals and molecules, whose runs had their own cutoff and k-meshes, with no correction. The electrons' responses are plain r²SCAN's. The spectrum is of independent electrons on a finer mesh, with the empty bands raised by HSE06's shift. The index is at 633 nm, from ε∞ in a finite field, with that spectrum's dispersion. A defect's absorption can pull a cell's index below √ε∞.", "check_against_measurements": {"summary": "Against measurements on deposited films, at their measured densities, this method's mean error, and its root-mean-square error in a change, were: Young's modulus 15% high and 31% (9 cases, and 4 with no value); index 31% high and 76% (10 cases, and 7 with no value); dielectric constant κ 4% low and 23% (13 cases, and 1 with no value). Over amorphous materials of all sorts, they were 1% high and 2% for 50 bond lengths, and 1% high and 13% for 53 coordination numbers. The index did no better than predicting no change. No formation energy or thermal conductivity was compared.", "properties": {"Young's modulus": {"bar": "missed, with an error in a change of 31%, against a bar of 22% and 143% for predicting no change", "least_change_taken_as_resolved": "37%"}, "dielectric constant κ": {"bar": "missed, with an error in a change of 23%, against a bar of 15% and 40% for predicting no change", "least_change_taken_as_resolved": "27%"}, "mean bond length": {"bar": "missed, with an error in a change of 2.7% among films, against a bar of 2% and 22% for predicting no change", "least_change_taken_as_resolved": "4%"}, "mean coordination number": {"bar": "missed, with an error in a change of 13% (15% among films), against a bar of 10% and 69% for predicting no change", "least_change_taken_as_resolved": "17%"}}, "failed": {"refractive index": "an error in a change of 76%, against a bar of 3.5% and 18% for predicting no change"}}, "atoms_in_the_cell": {"C": 21, "H": 34, "Si": 70}, "density_g_per_cm3": 2.148, "youngs_modulus_gpa": 97.918, "mean_coordination": 3.989, "mean_bond_length_angstrom": 2.211, "formation_energy_ev_per_atom": 0.195, "pressure_gpa": 1.06, "bulk_modulus_gpa": 68.126, "shear_modulus_gpa": 38.842, "hse06_gap_between_levels_at_gamma_ev": 0.449, "failures": ["It gave no response to a field. Its ε∞ was very uneven or far too large, as a level in the gap can make it, and is left out."], "structure_from_the_learned_potential": {"cubic_cell_side_angstrom": 12.031, "positions_angstrom": {"C": [[8.674, 0.349, 5.863], [10.179, 3.147, 6.637], [7.116, 2.648, 0.746], [4.438, 1.899, 2.177], [4.532, 7.291, 2.972], [6.171, 4.707, 2.147], [0.713, 7.147, 3.863], [11.962, 4.357, 3.556], [2.426, 10.511, 3.246], [6.176, 11.304, 3.885], [11.895, 0.884, 6.529], [3.38, 4.672, 4.288], [7.045, 2.0, 3.728], [10.217, 4.483, 6.084], [1.237, 3.767, 6.343], [10.738, 1.429, 3.762], [5.859, 10.019, 4.651], [7.238, 4.139, 1.189], [0.554, 6.581, 5.272], [1.316, 2.007, 2.142], [10.452, 2.953, 8.057]], "H": [[4.174, 1.803, 3.225], [7.798, 2.79, 3.692], [7.21, 7.911, 5.872], [1.318, 0.918, 2.185], [1.052, 1.949, 4.33], [1.738, 7.471, 3.66], [4.422, 4.96, 4.177], [3.91, 1.104, 4.657], [6.265, 4.264, 3.139], [3.236, 3.297, 0.085], [7.283, 4.005, 6.382], [3.68, 6.744, 2.568], [4.108, 2.88, 1.856], [2.145, 2.363, 2.738], [3.279, 11.184, 3.276], [4.481, 7.263, 4.062], [6.275, 2.291, 4.453], [1.557, 6.59, 5.714], [5.388, 0.007, 4.09], [2.747, 5.384, 3.769], [5.168, 4.464, 1.784], [1.501, 2.297, 1.11], [11.691, 2.045, 11.943], [5.178, 9.401, 4.06], [1.52, 11.057, 3.505], [2.321, 10.095, 2.245], [3.237, 3.705, 3.809], [11.509, 0.644, 3.828], [4.108, 8.593, 8.514], [3.84, 1.165, 1.641], [8.204, 4.258, 1.702], [4.427, 8.326, 2.639], [9.658, 4.608, 5.152], [2.572, 9.702, 3.961]], "Si": [[2.848, 9.255, 9.298], [11.034, 9.618, 5.505], [0.898, 11.366, 11.671], [6.262, 11.31, 1.938], [6.186, 6.946, 8.478], [5.868, 11.275, 8.304], [8.341, 6.141, 8.809], [10.292, 1.457, 5.636], [11.545, 8.516, 3.539], [4.358, 2.938, 7.134], [10.177, 5.901, 7.372], [3.056, 0.18, 11.154], [7.607, 0.919, 7.402], [8.992, 9.867, 8.381], [10.922, 11.299, 1.005], [11.778, 8.279, 9.914], [3.856, 2.417, 11.087], [7.407, 3.889, 9.563], [1.226, 3.618, 8.253], [8.335, 11.182, 10.2], [1.226, 1.979, 5.78], [6.63, 3.116, 7.389], [3.411, 3.547, 9.131], [3.471, 11.442, 8.932], [7.683, 9.618, 1.162], [3.365, 1.17, 6.03], [8.849, 1.864, 0.722], [8.95, 2.219, 8.985], [8.928, 10.476, 6.086], [9.578, 0.944, 10.77], [6.107, 6.607, 2.199], [11.628, 0.223, 10.013], [2.958, 4.479, 6.082], [3.443, 6.453, 11.465], [0.117, 5.845, 2.604], [1.258, 7.778, 8.244], [4.207, 5.756, 9.359], [4.73, 10.74, 0.095], [11.902, 1.688, 8.243], [6.236, 2.323, 11.102], [6.247, 12.029, 10.642], [9.546, 0.524, 2.573], [11.354, 10.302, 8.768], [0.883, 8.386, 11.935], [11.299, 4.925, 11.331], [11.332, 9.086, 1.392], [7.923, 7.966, 2.826], [5.735, 6.764, 11.966], [2.771, 11.117, 6.737], [6.276, 8.956, 11.41], [10.848, 3.059, 0.619], [0.366, 11.091, 6.715], [11.24, 4.52, 8.961], [7.757, 0.346, 4.192], [4.911, 10.122, 6.315], [9.494, 7.844, 10.24], [2.964, 6.365, 7.486], [6.83, 9.17, 9.151], [7.456, 9.026, 4.911], [9.528, 6.3, 11.967], [3.168, 8.792, 11.555], [11.636, 7.604, 6.564], [0.036, 4.752, 5.288], [7.477, 5.224, 11.65], [4.653, 7.928, 7.07], [6.267, 1.628, 2.042], [9.46, 9.877, 11.748], [1.118, 6.039, 0.354], [10.018, 7.139, 2.12], [11.745, 2.76, 2.781]]}}, "structure_relaxed_by_dft": {"cubic_cell_side_angstrom": 12.031, "positions_angstrom": {"C": [[8.67, 0.368, 5.822], [10.191, 3.161, 6.635], [7.096, 2.612, 0.703], [4.418, 1.82, 2.146], [4.524, 7.309, 2.923], [6.109, 4.673, 2.15], [0.824, 7.133, 3.935], [11.989, 4.37, 3.565], [2.485, 10.618, 3.221], [6.146, 11.281, 3.864], [11.888, 0.88, 6.525], [3.476, 4.647, 4.342], [7.012, 2.003, 3.7], [10.21, 4.494, 6.084], [1.241, 3.732, 6.347], [10.737, 1.448, 3.727], [5.822, 9.989, 4.644], [7.2, 4.104, 1.215], [0.578, 6.553, 5.333], [1.361, 2.051, 2.169], [10.466, 2.953, 8.046]], "H": [[4.107, 1.497, 3.141], [7.773, 2.79, 3.646], [7.289, 7.911, 5.883], [1.421, 0.961, 2.243], [1.129, 1.867, 4.329], [1.889, 7.31, 3.743], [4.476, 5.08, 4.285], [3.947, 1.194, 4.717], [6.135, 4.206, 3.138], [3.23, 3.287, 0.125], [7.193, 4.049, 6.274], [3.68, 6.738, 2.521], [4.095, 2.851, 2.025], [2.167, 2.479, 2.758], [3.345, 11.284, 3.294], [4.451, 7.313, 4.016], [6.238, 2.316, 4.416], [1.568, 6.504, 5.813], [5.368, 12.026, 4.086], [2.782, 5.221, 3.729], [5.11, 4.48, 1.735], [1.536, 2.32, 1.123], [11.7, 1.979, 11.954], [5.168, 9.352, 4.041], [1.606, 11.121, 3.632], [2.306, 10.364, 2.173], [3.528, 3.636, 3.927], [11.511, 0.659, 3.802], [4.093, 8.605, 8.502], [3.853, 1.206, 1.443], [8.148, 4.193, 1.771], [4.416, 8.336, 2.554], [9.641, 4.619, 5.158], [2.682, 9.705, 3.789]], "Si": [[2.816, 9.195, 9.356], [11.029, 9.591, 5.513], [0.781, 11.356, 11.774], [6.236, 11.279, 1.907], [6.159, 6.903, 8.399], [5.783, 11.268, 8.285], [8.328, 6.185, 8.773], [10.284, 1.443, 5.61], [11.859, 8.642, 3.607], [4.359, 2.922, 7.196], [10.174, 5.932, 7.387], [2.946, 0.147, 11.172], [7.59, 0.931, 7.387], [8.929, 10.021, 8.326], [10.803, 11.205, 1.089], [11.741, 8.301, 9.949], [3.819, 2.379, 11.131], [7.43, 3.938, 9.535], [1.215, 3.6, 8.265], [8.286, 11.237, 10.201], [1.253, 1.946, 5.783], [6.639, 3.164, 7.352], [3.396, 3.52, 9.186], [3.342, 11.378, 8.956], [7.653, 9.579, 1.167], [3.392, 1.153, 6.09], [8.863, 1.894, 0.676], [8.919, 2.221, 8.961], [8.918, 10.499, 6.03], [9.582, 0.951, 10.734], [6.108, 6.582, 2.193], [11.61, 0.16, 10.001], [2.968, 4.463, 6.122], [3.483, 6.399, 11.563], [0.088, 5.906, 2.653], [1.224, 7.756, 8.308], [4.188, 5.753, 9.416], [4.719, 10.709, 0.039], [11.897, 1.665, 8.259], [6.199, 2.31, 11.039], [6.197, 0.009, 10.555], [9.51, 0.555, 2.544], [11.296, 10.274, 8.721], [0.899, 8.764, 11.895], [11.354, 4.931, 11.336], [11.35, 9.049, 1.508], [7.952, 7.928, 2.831], [5.816, 6.74, 11.937], [2.717, 11.099, 6.739], [6.326, 8.927, 11.335], [10.894, 3.056, 0.601], [0.339, 11.081, 6.71], [11.243, 4.546, 8.969], [7.728, 0.354, 4.165], [4.835, 10.097, 6.294], [9.485, 7.808, 10.312], [2.937, 6.346, 7.542], [6.84, 9.145, 9.034], [7.45, 9.025, 4.894], [9.531, 6.238, 11.972], [3.247, 8.731, 11.612], [11.647, 7.601, 6.586], [0.056, 4.734, 5.298], [7.492, 5.139, 11.663], [4.593, 7.902, 7.041], [6.255, 1.599, 2.014], [9.371, 9.907, 11.703], [1.098, 6.234, 0.348], [10.057, 7.123, 2.074], [11.758, 2.785, 2.763]]}}, "run_times": ["melt and quenches on learned NEPs in LAMMPS, and an anneal on PET-MAD-S 1.6, 6 runs (120 to 125 atoms): 2,994 to 5,372 s each on 4 vCPUs (AMD EPYC, Intel Xeon).", "r²SCAN+rVV10 relaxation in VASP, 6 runs (120 to 125 atoms): 412 to 2,283 s each on 16 vCPUs (AMD EPYC, Intel Xeon).", "r²SCAN response to a field in VASP, 3 runs (121 to 125 atoms): 867 to 3,158 s each on 16 vCPUs (AMD EPYC, Intel Xeon).", "r²SCAN+rVV10 force constants in VASP, 2 runs (125 atoms): 679 to 712 s each on 16 vCPUs (Intel Xeon).", "r²SCAN+rVV10 elastic constants in VASP, 5 runs (120 to 125 atoms): 1,038 to 1,538 s each on 16 vCPUs (AMD EPYC, Intel Xeon).", "HSE06 levels in VASP, 4 runs (121 to 125 atoms): 99 to 148 s each on 16 vCPUs (AMD EPYC).", "r²SCAN optical spectrum in VASP, 4 runs (121 to 125 atoms): 489 to 905 s each on 16 vCPUs (AMD EPYC, Intel Xeon).", "r²SCAN response to a field in VASP, with no result: 49 s on 16 vCPUs (Intel Xeon).", "r²SCAN+rVV10 force constants in VASP, with no result: 399 s on 16 vCPUs (AMD EPYC).", "r²SCAN+rVV10 elastic constants in VASP, with no result: 466 s on 16 vCPUs (AMD EPYC)."]}